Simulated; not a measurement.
{"formula": "NaCrO2", "space_group": "R-3m", "property": "dielectric response", "method": {"name": "r²SCAN+U (U = 1 eV on Cr) finite displacements for the vibrations and the Born charges, by forces and Berry phases, and HSE06 perturbation theory for the electronic permittivity, at 0 K, in its magnetic order and averaged over that order's domains", "program": "dft", "known_error": "In our tests of this method on magnetic insulators in which HSE06 gave a value, most of them with a U, the electronic permittivity was typically 5% from the measured one (12 crystals, whose mean errors reached 10%), and the static one typically 7% (15, many measured at room temperature, whose mean errors reached 21%)."}, "notes": ["Perturbation theory here doesn't take r²SCAN with spin, so the electronic permittivity is HSE06's, on the same structure.", "The indices and the reflectance, at normal incidence, hold well below the gap and above the vibrations, and the polarisability is by Clausius and Mossotti's relation. A single permittivity is a mean over directions, and the single index and the reflectance follow from the mean electronic permittivity. The principal indices are listed lowest first, and the birefringence is their spread.", "Tensors have x along a and y in the plane of a and b, and a Born tensor is that of the atom at its site's listed position, with a row for each direction of the field.", "The listed frequencies are harmonic, at Γ and transverse, with each degenerate set given once. Stability away from Γ wasn't calculated.", "The remaining notes are on the crystal's structure and ground state.", "In our tests on oxides, the gap in r²SCAN with a U missed measured ones by 0.5 eV on average, and was about as often too wide as too narrow.", "r²SCAN+U can choose the wrong magnetic order, or give one to a crystal that really has none."], "caution": "The crystal's structure or ground state is in some doubt; see the notes after the results.", "structure": {"cell": {"a": 2.977, "c": 15.889}, "sites": [["Na", "3a", 0, 0, 0], ["Cr", "3b", 0, 0, 0.5], ["O", "6c", 0, 0, 0.233]], "relaxed_in": "r²SCAN+U (U = 1 eV on Cr)", "starting_structure": "a calculated one from the Materials Project"}, "values": {"static_permittivity": 8.35, "electronic_permittivity": 3.8, "ionic_permittivity": 4.55, "refractive_index": 1.95, "principal_refractive_indices": [1.72, 2.054, 2.054], "birefringence": 0.334, "reflectance_below_the_gap": 0.104, "electronic_polarisability_Å3_per_formula_unit": 4.68, "static_permittivity_tensor": [[9.76, 0, 0], [0, 9.76, 0], [0, 0, 5.54]], "electronic_permittivity_tensor": [[4.22, 0, 0], [0, 4.22, 0], [0, 0, 2.96]], "born_charges_e": [{"site": "Na", "mean": 1.12, "tensor": [[0.95, 0, 0], [0, 0.95, 0], [0, 0, 1.45]]}, {"site": "Cr", "mean": 2.81, "tensor": [[3.55, 0, 0], [0, 3.55, 0], [0, 0, 1.33]]}, {"site": "O", "mean": -1.97, "tensor": [[-2.25, 0, 0], [0, -2.25, 0], [0, 0, -1.39]]}], "infrared_active_frequencies_cm-1": [195, 313, 460, 566], "permittivity_that_each_adds": [0.23, 0.57, 3.46, 0.29], "other_optical_frequencies_cm-1": [452, 571], "highest_polar_longitudinal_frequency_cm-1": 688}, "ground_state": {"method": "r²SCAN+U", "program": "dft", "energy_above_hull_meV_per_atom": 0, "magnetic_order": "antiferromagnetic"}, "notes_on_the_results": {"notes": ["Of the 4.55 that the ions add to the mean permittivity, 3.46 comes from the vibration at 460 cm⁻¹ (kinetic energy 67% O and 32% Cr) and 0.57 from that at 313 cm⁻¹ (78% Na, 12% O and 10% Cr). The lowest vibration that adds 0.1 or more is at 195 cm⁻¹ (77% Na and 19% Cr), and adds 0.23. The polar vibrations' mean frequency, weighted by what each adds and taken over inverse squares, is 395 cm⁻¹.", "The lowest optical vibration's kinetic energy is 77% Na and 19% Cr, and the highest one's 100% O.", "The structure's symmetry forbids piezoelectricity.", "For comparison, the crystal was relaxed again and calculated wholly in PBEsol, with a U of 2.8 eV on Cr. Its volume there is the same. Its gap on the k-mesh is then 2.97 eV. That gives a mean electronic permittivity of 4.39 and a static one of 9.01, with the lowest vibration at 187 cm⁻¹. That relaxation, and any run in PBEsol with phonons or Berry phases, count in this record's times, but not in its values.", "The remaining notes are on the crystal's structure and ground state.", "A non-collinear magnetic order, of which none was calculated, is likely to be lower.", "In its magnetic order, a distortion strains the crystal by up to 0.3% and shifts atoms by up to 0.01 Å, which is averaged out in the structure that is given."]}, "run_times": {"this_property": ["r²SCAN+U finite-difference Γ-point phonons with their ground state (16 atoms, 60 k-points, spin-polarised): 69 s on 16 vCPUs (AMD EPYC).", "r²SCAN+U single point with Berry-phase polarisation (16 atoms, 80 k-points, spin-polarised): 18 s on 4 vCPUs (AMD EPYC).", "r²SCAN+U single point with Berry-phase polarisation, 12 runs (16 atoms, 80 k-points, spin-polarised): 12 to 16 s each on 16 vCPUs (AMD EPYC), summing to 2.7 min.", "HSE06 single point (16 atoms, 16 k-points, spin-polarised): 17 s on 16 vCPUs (AMD EPYC).", "HSE06 DFPT permittivity and Born charges with their ground state (16 atoms, 16 k-points, further k-points of its own for the field's response, spin-polarised): 2.9 min on 16 vCPUs (AMD EPYC).", "PBEsol+U single point (16 atoms, 60 k-points, spin-polarised): 9 s on 4 vCPUs (AMD EPYC).", "PBEsol+U single point (16 atoms, 240 k-points, spin-polarised): 7 s on 16 vCPUs (AMD EPYC).", "PBEsol+U relaxation (16 atoms, 60 k-points, spin-polarised, 6 steps): 9 s on 16 vCPUs (AMD EPYC).", "PBEsol+U single point with band energies, 3 runs (16 atoms, 240 k-points, spin-polarised): from 9 s (bands at 28 k-points) to 15 s (bands at 127 k-points) on 16 vCPUs (AMD EPYC), summing to 33 s.", "PBEsol+U DFPT Γ-point phonons, permittivity and Born charges with their ground state (16 atoms, 90 k-points, further k-points of its own for the field's response, spin-polarised): 60 s on 16 vCPUs (AMD EPYC).", "Together these used 2.4 vCPU-hours."]}}